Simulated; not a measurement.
{"formula": "RbInMo2O8", "space_group": "P-3m1", "property": "spin–orbit splittings at the band edges", "method": {"name": "r²SCAN with spin–orbit coupling", "program": "dft", "known_error": "In our tests on 11 semiconductors with no atom heavier than tellurium, r²SCAN's split-off energies were typically 5% under the measured ones (in Carrier and Wei, arXiv:cond-mat/0403409), while its gaps are usually too narrow, and its spin splittings have had only one test against measurement (Sakano et al., arXiv:1205.3005)."}, "notes": ["The bands, and so the gap, were made self-consistent with spin–orbit coupling, with no atom moved.", "The crystal has an inversion, which with time reversal keeps every level twofold, so no band's spins are split.", "The remaining notes are on the crystal's structure and ground state.", "A real form can lie above another if it is made at high pressure or temperature. DFT can also misrank two forms, as r²SCAN puts rutile above anatase, and hcp Co above bcc.", "In a wide-gap oxide of Ti, V, Nb, Ta, Mo or W, the gap in r²SCAN is typically 0 to 15% below the measured edge of absorption, by our tests."], "structure": {"cell": {"a": 5.855, "c": 7.593}, "sites": [["Rb", "1a", 0, 0, 0], ["In", "1b", 0, 0, 0.5], ["Mo", "2d", "1/3", "2/3", 0.2559], ["O", "2d", "1/3", "2/3", 0.0294], ["O", "6i", 0.1667, 0.8333, 0.3292]], "relaxed_in": "r²SCAN", "starting_structure": "a calculated one from the Materials Project"}, "values": {"r²SCAN_gap_without_the_coupling_eV": 4.63, "r²SCAN_gap_with_the_coupling_eV": 4.62, "valence_top_at": "M", "conduction_bottom_at": "M", "valence_spin_splitting_meV": 0, "valence_spin_splitting_coefficient_α_eV_Å": 0, "conduction_spin_splitting_meV": 0, "conduction_spin_splitting_coefficient_α_eV_Å": 0}, "ground_state": {"method": "r²SCAN", "program": "dft", "energy_above_hull_meV_per_atom": 7, "magnetic_order": "none"}, "notes_on_the_results": {"notes": ["Without the coupling, neither edge is a threefold level that lies clear of the other bands, so no split-off energy is given.", "The remaining notes are on the crystal's structure and ground state.", "The crystal lies 7 meV per atom above another structure of this formula, a measured one (COD 1526668) in space group Pnma."]}, "run_times": {"this_property": ["r²SCAN+SOC single point with band energies (12 atoms, 48 k-points, with a search for the band edges over many further k-points): 9 s on 16 vCPUs (AMD EPYC)."]}}